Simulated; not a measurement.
{"formula": "BaAlB4O8(OH)·H2O", "space_group": "C2/c", "property": "orbital make-up of the electronic states", "method": {"name": "r²SCAN, with Löwdin's projections of the states", "program": "our DFT code", "known_error": "In our tests on 61 crystals, our DFT code and VASP agreed within 0.05 eV on a centre and 1 point on a share nine times in ten, but another choice of orbitals often changes a share by 10 to 60% of itself, and typically moves a centre by 0.1 eV, or by 0.3 for an early metal's d and 0.7 for a metal's p."}, "notes": ["Our DFT code projects the states on free atoms' orbitals, made orthogonal by Löwdin's method, and our own script averages over energy, so counts and shares are approximate.", "A shell's centre is the mean energy of the middle 80% of its filled states, over all its element's atoms, and its marks are the means around their 10% and 90% points. Its count includes its share of the bonds, so a formally empty shell has one too.", "What a shell has below the lowest energy that is counted, as in the 2s bands of N, O and F, is left out, so its count can be short.", "Energies are from the valence-band top, and states are counted down to −12 eV, or −17 for Ba 5p. A shell may have gaps between its marks, so its centre is a mean and needn't be a level. Weight in a distant band can pull a mark far out, and the centre too.", "The shares of the highest filled and the lowest empty state are means over any states that are degenerate with them. Those within 0.3 eV can differ, since a flatter band nearby can outweigh that state.", "The empty d shell of Ba is projected on for the shares, and not for the counts.", "The d shell of Ba is wide enough to take in part of the neighbours' states, so its weight in the filled states can be too high.", "These states are calculated without spin–orbit coupling, which would split Ba 5p.", "The remaining notes are on the crystal's structure and ground state.", "The gap in r²SCAN is typically 20 to 30% too narrow, by our tests."], "caution": "Some of these results are doubtful; see the notes after them.", "values": {"filled_shells": {"Ba 5p": {"electrons_per_atom": 5.9, "centre_eV": -9.9, "lower_mark_eV": -10.0, "upper_mark_eV": -8.5}, "Al 3p": {"electrons_per_atom": 0.7, "centre_eV": -3.78, "lower_mark_eV": -6.3, "upper_mark_eV": -1.3}, "H 1s": {"electrons_per_atom": 0.4, "centre_eV": -6.22, "lower_mark_eV": -7.3, "upper_mark_eV": -3.1}, "B 2p": {"electrons_per_atom": 1.1, "centre_eV": -4.6, "lower_mark_eV": -7.2, "upper_mark_eV": -2.2}, "O 2p": {"electrons_per_atom": 5.0, "centre_eV": -2.73, "lower_mark_eV": -6.8, "upper_mark_eV": -0.4}}, "shares_within_0.3_eV_of_the_valence_band_top_percent": {"O 2p": 97, "Ba 5d": 1, "B 2p": 1, "the rest": 2}, "shares_within_0.3_eV_of_the_conduction_band_bottom_percent": {"H 1s": 12, "Ba 5d": 9, "B 2p": 3, "O 2p": 3, "Al 3p": 1, "the rest": 71}, "shares_of_the_highest_filled_state_percent": {"O 2p": 98, "the rest": 1}, "shares_of_the_lowest_empty_state_percent": {"H 1s": 12, "Ba 5d": 7, "B 2p": 2, "O 2p": 2, "Al 3p": 1, "the rest": 76}}, "structure": {"cell": {"a": 12.424, "b": 7.13, "c": 19.175, "beta": 107.82}, "sites": [["Ba", "8f", 0.2019, 0.1833, 0.1013], ["Al", "8f", 0.1487, 0.1869, 0.4428], ["H", "8f", 0.0396, 0.2075, 0.2015], ["H", "8f", 0.1003, 0.0767, 0.7949], ["H", "8f", 0.1531, 0.1859, 0.7419], ["B", "8f", 0.0052, 0.4943, 0.0776], ["B", "8f", 0.054, 0.1813, 0.9291], ["B", "8f", 0.1516, 0.2532, 0.602], ["B", "8f", 0.166, 0.2341, 0.2961], ["O", "8f", 0.0214, 0.3129, 0.4377], ["O", "8f", 0.0547, 0.1234, 0.5878], ["O", "8f", 0.0804, 0.3723, 0.9302], ["O", "8f", 0.1054, 0.1769, 0.3398], ["O", "8f", 0.1156, 0.45, 0.5981], ["O", "8f", 0.1217, 0.2321, 0.2205], ["O", "8f", 0.1295, 0.1975, 0.7862], ["O", "8f", 0.1437, 0.0645, 0.9508], ["O", "8f", 0.2122, 0.2157, 0.549], ["O", "8f", 0.2239, 0.2048, 0.6765]], "relaxed_in": "r²SCAN", "starting_structure": "a calculated one from the Materials Project"}, "ground_state": {"method": "r²SCAN", "program": "our DFT code", "energy_above_hull_meV_per_atom": 3, "magnetic_order": "none"}, "notes_on_the_results": {"notes": ["The highest energy at which Ba 5p holds most of the states is −9.80 eV, and the next band begins 1.45 eV above that.", "The rest of the states lies in shells that aren't named, such as most elements' outer s, or in no orbital, as between the atoms. At the conduction-band bottom it is so large that the named shells are a poor description. Most metals' empty p shells aren't projected on, so their neighbours' counts and shares take in part of that weight."]}, "run_times": {"this_property": ["Our DFT code, r²SCAN single point with density of states, 2 runs (76 atoms, 4×4×4 k-mesh, 9×9×9 k-mesh for the density of states): 8.7 to 9.2 min each on 16 vCPUs (AMD EPYC).", "Of these, the runs added for the analysis of the shells (methods run: r²SCAN) used 2.4 vCPU-hours.", "Of these, the runs added for the analysis of the band edges (methods run: r²SCAN) used 2.3 vCPU-hours.", "A calculation may also rest on runs that weren't added for it."]}}